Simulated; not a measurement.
{"formula": "FrCoCl3", "space_group": "P6_3/mmc", "property": "orbital make-up of the electronic states", "method": {"name": "r²SCAN+U+rVV10 (U = 2.3 eV on Co), with Löwdin's projections of the states", "program": "our DFT code", "known_error": "In our tests on eleven compounds of Cr to Ni, VASP's U, which acts on other orbitals than our DFT code's, gave the d states 1 to 9 points more of the valence edge, in one made the lowest empty state another band's, and moved the d states' centre up by up to 0.4 eV and the anion's p down by up to 0.6 in the five where those were compared, while another choice of orbitals often changes a share by 10 to 60% of itself."}, "notes": ["Our DFT code projects the states on free atoms' orbitals, made orthogonal by Löwdin's method, and our own script averages over energy, so counts and shares are approximate.", "A shell's centre is the mean energy of the middle 80% of its filled states, over all its element's atoms, and its marks are the means around their 10% and 90% points. Its count includes its share of the bonds, so a formally empty shell has one too.", "Energies are from the valence-band top, and states are counted down to −12 eV, or −17 for Cl 3p. A shell may have gaps between its marks, so its centre is a mean and needn't be a level. Weight in a distant band can pull a mark far out, and the centre too.", "The U lowers the filled states of the shell that it acts on and raises the empty ones, so these figures depend on its size.", "The shares of the highest filled and the lowest empty state are means over any states that are degenerate with them. Those within 0.3 eV can differ, since a flatter band nearby can outweigh that state.", "The rest of the states lies in shells that aren't named, such as most elements' outer s, or in no orbital, as between the atoms. Most metals' empty p shells aren't projected on, so their neighbours' counts and shares take in part of that weight.", "The values leave out spin–orbit coupling.", "The remaining notes are on the crystal's structure and ground state.", "Nearly all the compounds of Fr from which the hull is built are copies of like elements' compounds, so a missing competing phase is likelier than usual.", "In our tests on five chlorides and bromides, the gap in r²SCAN with a U was up to 1.5 eV too narrow.", "r²SCAN+U+rVV10 can choose the wrong magnetic order, or give one to a crystal that really has none."], "caution": "The crystal's structure or ground state is in some doubt; see the notes after the results.", "structure": {"cell": {"a": 7.268, "c": 5.97}, "sites": [["Fr", "2c", "1/3", "2/3", 0.25], ["Co", "2a", 0, 0, 0], ["Cl", "6h", 0.8448, 0.6896, 0.25]], "relaxed_in": "r²SCAN+U+rVV10 (U = 2.3 eV on Co)", "starting_structure": "a guess, made by putting other elements into another crystal's structure, with its cell estimated from like compounds, by learned potentials and a fit to DFT's volumes"}, "values": {"filled_shells": {"Co 3d": {"electrons_per_atom": 7.2, "centre_eV": -2.94, "lower_mark_eV": -4.7, "upper_mark_eV": -0.4}, "Cl 3p": {"electrons_per_atom": 5.7, "centre_eV": -1.79, "lower_mark_eV": -4.0, "upper_mark_eV": -0.5}}, "shares_within_0.3_eV_of_the_valence_band_top_percent": {"Cl 3p": 68, "Co 3d": 31, "the rest": 2}, "shares_within_0.3_eV_of_the_conduction_band_bottom_percent": {"Co 3d": 93, "Cl 3p": 4, "the rest": 2}, "shares_of_the_highest_filled_state_percent": {"Cl 3p": 66, "Co 3d": 33, "the rest": 1}, "shares_of_the_lowest_empty_state_percent": {"Co 3d": 92, "Cl 3p": 5, "the rest": 4}}, "ground_state": {"method": "r²SCAN+U+rVV10", "program": "our DFT code", "energy_above_hull_meV_per_atom": 0, "magnetic_order": "antiferromagnetic"}, "notes_on_the_results": {"notes": ["The remaining notes are on the crystal's structure and ground state.", "The electrons with a U may settle in several states, and this is the lowest that a search found in this cell."]}, "run_times": {"this_property": ["Our DFT code, r²SCAN+U+rVV10 single point with density of states (10 atoms, 80 k-points, 810-point k-mesh for the density of states, spin-polarised): 19 s on 16 vCPUs (AMD EPYC)."]}}